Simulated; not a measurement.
{"formula": "Ca3MgPd4", "space_group": "P4/mmm", "property": "orbital make-up of the electronic states", "method": {"name": "r²SCAN, with Löwdin's projections of the states", "program": "our DFT code", "known_error": "In our tests on 61 crystals, our DFT code and VASP agreed within 0.05 eV on a centre and 1 point on a share nine times in ten, but another choice of orbitals often changes a share by 10 to 60% of itself, and typically moves a centre by 0.1 eV, or by 0.3 for an early metal's d and 0.7 for a metal's p."}, "notes": ["Our DFT code projects the states on free atoms' orbitals, made orthogonal by Löwdin's method, and our own script averages over energy, so counts and shares are approximate.", "A shell's centre is the mean energy of the middle 80% of its filled states, over all its element's atoms, and its marks are the means around their 10% and 90% points. Its count includes its share of the bonds, so a formally empty shell has one too.", "Energies are from the Fermi level, and states are counted down to −12 eV. A shell may have gaps between its marks, so its centre is a mean and needn't be a level. Weight in a distant band can pull a mark far out, and the centre too.", "Densities of states are of both spins, and are converged to about 5%, except beside narrow peaks and in dips. Those at the Fermi level are averaged over about 0.1 eV, so beside a steep edge they take in its tail.", "The empty d shell of Ca is projected on for the shares, and not for the counts.", "The d shell of Ca is wide enough to take in part of the neighbours' states, so its weight at the Fermi level can be too high."], "caution": "Some of these results are doubtful; see the notes after them.", "values": {"filled_shells": {"Pd 4d": {"electrons_per_atom": 9.7, "centre_eV": -2.8, "lower_mark_eV": -3.6, "upper_mark_eV": -2.0}}, "states_at_the_fermi_level_per_eV_per_atom": 0.39, "mean_states_per_eV_per_atom_in_ranges_from_the_fermi_level": {"−1.5 to 0 eV": 0.33, "−0.3 to 0 eV": 0.37, "0 to 0.3 eV": 0.36, "0 to 1.5 eV": 0.42}, "shares_at_the_fermi_level_percent": {"Ca 3d": 30, "Pd 4d": 21, "the rest": 49}, "states_at_the_fermi_level_per_eV_per_atom_of_its_element": {"Ca 3d": 0.31, "Pd 4d": 0.16}}, "structure": {"cell": {"a": 3.404, "c": 13.823}, "sites": [["Ca", "1a", 0, 0, 0], ["Ca", "2g", 0, 0, 0.2609], ["Mg", "1b", 0, 0, 0.5], ["Pd", "2h", 0.5, 0.5, 0.1307], ["Pd", "2h", 0.5, 0.5, 0.3968]], "relaxed_in": "r²SCAN", "starting_structure": "a calculated one from the Alexandria database"}, "ground_state": {"method": "r²SCAN", "program": "our DFT code", "energy_above_hull_meV_per_atom": 40, "magnetic_order": "none"}, "notes_on_the_results": {"notes": ["Within 1.5 eV of the Fermi level the density of states, per eV and atom and averaged over about 0.1 eV, is highest (0.49) at the upper end of that range. Within 1.5 eV of the Fermi level it is lowest (0.28) at −1.30 eV.", "The rest of the states lies in shells that aren't named, such as most elements' outer s, or in no orbital, as between the atoms. At the Fermi level it is so large that the named shells are a poor description. Most metals' empty p shells aren't projected on, so their neighbours' counts and shares take in part of that weight."]}, "run_times": {"this_property": ["Our DFT code, r²SCAN single point with density of states, 2 runs (8 atoms, 300 k-points, 1,805-point k-mesh for the density of states): 13 to 15 s each on 16 vCPUs (AMD EPYC).", "Of these, the runs added for the analysis of the shells (methods run: r²SCAN) used 3.5 vCPU-minutes.", "Of these, the runs added for the analysis of the Fermi level (methods run: r²SCAN) used 4.0 vCPU-minutes.", "A calculation may also rest on runs that weren't added for it."]}}